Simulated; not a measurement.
{"formula": "Ru2Ge3", "space_group": "P-4c2", "property": "an insulator's band gap by Slater's half-occupation idea, a semilocal stand-in for GW", "method": {"name": "the DFT-1/2 method, starting from the crystal as relaxed in r²SCAN", "program": "VASP 6.6.1; Quantum ESPRESSO 7.5 for the free atoms' tabulated potentials", "run_in": "PBEsol-1/2", "in_general": "Ferreira, Marques and Teles's method (2008) adds to PBEsol the change in an atom's potential on losing half an electron, cut off to give the widest gap. It is self-consistent, without spin–orbit coupling. Against Tran and Blaha's measured gaps (2017), ours average 0.3 eV too wide for 32 semiconductors (at worst 1.0), and too narrow for five wide-gap oxides (0.5), seven wide-gap halides (1.0), and copper(I) oxide and halides (0.9). Quantum ESPRESSO's atomic code gives that change in the potential, and VASP the levels. Our own scripts trim the change, add it to the PAW data, choose the shells and radii, and find the band edges.", "caveats": ["Its base functional and its rule for d shells were kept here partly because the alternatives overshot measured gaps further, and this crystal may have been among those compared."]}, "structure": {"cell": {"a": 5.736, "c": 9.278}, "sites": [["Ru", "2a", 0, 0, 0.25], ["Ru", "2d", 0.5, 0.5, 0], ["Ru", "4i", 0, 0.5, 0.1233], ["Ge", "4e", 0.3265, 0.3265, 0.25], ["Ge", "8j", 0.1517, 0.2823, 0.9143]], "relaxed_in": "r²SCAN", "starting_structure": "a calculated one from the Materials Project"}, "values": {"band_gap_in_PBEsol-1/2_in_eV": 0.88, "excess_of_the_least_direct_gap_over_the_band_gap_in_PBEsol-1/2_in_eV": 0}, "notes_on_the_results": {"notes": ["Band gap in PBEsol-1/2, by VASP, on the structure that r²SCAN gave: 0.88 eV, direct, at Γ.", "In plain PBEsol, the valence top's projection on the atoms' orbitals is 51% Ge p, 20% Ge s, 13% Ru p and 13% Ru d. Half an electron was taken from Ge 4p.", "The radii were scanned on a coarser k-mesh, where plain PBEsol gives a gap of 0.35 eV. With Ge 4p's potential cut off at 1.53, 1.79 and 2.10 Å, the gap is 0.79, 0.86 and 0.85 eV, against 0.35 without it, so 1.90 Å was taken, at the peak of a curve through those. With Ru 4d's potential cut off at 1.97, 2.30 and 2.69 Å, the gap is 0.45, 0.57 and 0.49 eV, against 0.88 without it, so it was left out.", "With the correction, the projection is 50% Ge p, 18% Ru d, 17% Ge s and 11% Ru p at the valence top, and 88% Ru d at the conduction bottom.", "Band gap in r²SCAN itself, by our DFT code in the ground state: 0.46 eV, direct, at Γ."]}, "run_times": {"this_calculation": ["VASP, PBEsol-1/2 ground state and band-edge search, with the coarser runs that choose the correction (20 atoms, 64 k-points): 28 min on 16 vCPUs (AMD EPYC)."]}}